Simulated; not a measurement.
{"formula": "Ca5Si3", "space_group": "I4/mcm", "property": "relaxed structure and formation energy", "method": {"name": "r²SCAN", "program": "dft", "known_error": "On alloys and other crystals with few anions or none in our tests, it missed measured formation enthalpies by 0.05 eV per atom and volumes by 1.5% on average."}, "notes": ["A learned potential took the relaxation's first steps, and DFT finished it. No distortion of lower symmetry was looked for, except any that an order of spins or orbitals brings, so the crystal may be unstable against one.", "The hull is built from a list of measured and predicted phases of these elements, in the same method. Most of those were relaxed by a learned potential and then loosely by DFT, which in a few left the potential's cell as it was.", "A label such as Ca1 counts that element's sites, in the structure's order.", "The formation energy is relative to fcc Ca and diamond Si."], "caution": "Some of these results are doubtful; see the notes after them.", "structure": {"cell": {"a": 7.644, "c": 14.761}, "sites": [["Ca", "4c", 0, 0, 0], ["Ca", "16l", 0.181, 0.681, 0.1391], ["Si", "4a", 0, 0, 0.25], ["Si", "8h", 0.3878, 0.8878, 0]], "relaxed_in": "r²SCAN", "before_relaxation": {"source": "a measured one from the Crystallography Open Database", "space_group": "I4/mcm", "cell": {"a": 7.649, "c": 14.835}, "sites": [["Ca", "4c", 0, 0, 0], ["Ca", "16l", 0.1798, 0.6798, 0.1399], ["Si", "4a", 0, 0, 0.25], ["Si", "8h", 0.3869, 0.8869, 0]]}}, "values": {"formation_energy_eV_per_atom": -0.564, "energy_above_hull_meV_per_atom": 0, "cohesive_energy_eV_per_atom": 3.62, "band_gap_eV": 0.0, "states_at_fermi_level_per_eV_per_atom": 0.25, "unenhanced_sommerfeld_coefficient_mJ_per_K2_per_mol_of_atoms": 0.58, "density_g_per_cm3": 2.19, "volume_Å3_per_atom": 26.95, "magnetic_order": "none", "dimensions_of_bonding": 3, "is_polar": false, "nearest_neighbours_Å": {"Si–Si": 2.42, "Ca–Si": 3.04}, "neighbours": {"Ca1": "6 Si (4 at 3.09 and 2 at 3.69 Å) and 8 Ca at 3.48 Å", "Ca2": "5 Si (1 at 3.04, 2 at 3.08 and 2 at 3.25 Å) and 8 Ca at 3.48 to 3.96 Å", "Si1": "10 Ca (8 at 3.25 and 2 at 3.69 Å)", "Si2": "1 Si at 2.42 Å and 8 Ca (2 at 3.04, 4 at 3.08 and 2 at 3.09 Å)"}, "lowest_mixture_of_other_formulas": [{"formula": "Ca2Si", "space_group": "Pnma", "share_of_atoms": 0.75, "formation_energy_eV_per_atom": -0.544, "structure_is_from": "the Materials Project"}, {"formula": "CaSi", "space_group": "Cmcm", "share_of_atoms": 0.25, "formation_energy_eV_per_atom": -0.609, "structure_is_from": "the Materials Project"}], "energy_above_that_mixture_meV_per_atom": -4}, "measured": ["Measured at an unlisted temperature: a = 7.649 Å and c = 14.835 Å (Leon-Escamilla and Corbett, Journal of Solid State Chemistry 159, 149, 2001; COD 1525743). The relaxed volume is 0.6% smaller. In the measured cell, the relaxed fractional coordinates put every atom within 0.02 Å of its measured place.", "The measured enthalpy of formation is −0.573 ± 0.036 eV per atom, at 298 K, from vapour pressures by Knudsen effusion, taken here to be of the form with space group I4/mcm (Brutti et al., Journal of Alloys and Compounds, 2001).", "A measured enthalpy of formation is usually for about 298 K, and from the elements in their standard states. It includes zero-point motion and the heat that the compound and its elements take up from 0 K, which a calculated formation energy leaves out.", "Measured: density 2.22 g/cm³ (Cr5B3 type, single crystal, X-ray density).", "Measured: formation enthalpy -442.4 kJ/mol (powder, 298 K, Knudsen effusion mass spectrometry and microbalance).", "Measured: formation enthalpy -442.4 kJ/mol, or -0.5731 eV/atom (powder, 298 K, Knudsen effusion mass spectrometry and microbalance).", "Measured: volume 27.13 Å³/atom (diffraction)."], "notes_on_the_results": {"notes": ["The states at the Fermi level are averaged over about 0.1 eV. Its bands overlap so little that this average may be what gives it most of them, so they and the Sommerfeld coefficient are only rough.", "Another structure of this formula, one built by analogy with a form of Ba₅Si₃, in space group P4/ncc, is level with the crystal, and has nearly the same volume.", "The relaxed crystal is itself among the listed phases, one from the Materials Project, and the Materials Project or the COD lists a sample in its space group.", "No moments survive from a start with parallel spins.", "It has no gap, as the valence and conduction bands overlap, by at least 0.15 eV."]}, "run_times": {"relaxation_and_ground_state": ["r²SCAN single point, 4 runs (16 atoms): from 6 s (75 k-points, light settings) to 18 s (3×3×3 k-mesh, spin-polarised) on 4 vCPUs (AMD EPYC), summing to 56 s.", "r²SCAN relaxation (16 atoms, 5×5×5 k-mesh, 5 steps): 21 s on 16 vCPUs (AMD EPYC).", "r²SCAN single point with band energies, 3 runs (16 atoms, 5×5×5 k-mesh): from 6 s (bands at 18 k-points) to 17 s (bands at 70 k-points) on 16 vCPUs, summing to 36 s.", "Together these used 19 vCPU-minutes."]}}